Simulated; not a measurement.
{"formula": "Ba2CePtO6", "space_group": "Fm-3m", "property": "lattice thermal conductivity", "of": {"temperature_K": 600}, "method": {"name": "the phonons' Boltzmann equation with three-phonon, four-phonon and isotope scattering, and wave-like tunnelling between branches, on forces from r²SCAN", "program": "The DFT code, phono3py 4.13 and FourPhonon 1.3, with our own scripts for the force constants", "known_error": "In our test of r²SCAN near 300 K on 7 crystals with such strongly damped phonons, it was typically a factor of 1.4 from the measured value, and mostly too low."}, "notes": ["The conductivity is a mean over directions, for the perfect lattice as it is at 0 K, whether or not that survives to this temperature.", "The force constants were fitted to the forces in 52 randomly displaced supercells, with Born charges found by perturbation theory with r²SCAN.", "The strongest bonds set the cubic forces' share, which says little of a loosely held atom.", "The carriers' medians are weighted by the heat that each mode carries, and that of the free path needn't be the product of the other two. These medians follow whichever modes still carry the heat, so more scattering can raise them.", "Branches are counted from the lowest at each wavevector.", "The phonons' mesh has 729 wavevectors, and a listed mode's share of the heat is that of all its equivalent wavevectors together. The modes nearest Γ also stand for the longer waves that the mesh misses, so their shares, and those of the lowest frequencies, depend on the mesh. The four-phonon rates are sampled at random, so the lifetime and share of a mode that is scattered mostly that way can be far off.", "Tunnelling between branches is in the conductivity, and is left out of the shares of the heat and of the medians.", "Wavevectors q are in the reciprocal axes of the conventional cell.", "The values leave out spin–orbit coupling.", "The remaining notes are on the crystal's structure and ground state.", "In our tests on compounds of Rh, Ir, Pd, Pt or Au with oxygen or a halogen, the gap in r²SCAN was typically 30 to 50% narrower than HSE06's, which may itself be too wide.", "With spin–orbit coupling a gap in r²SCAN is usually too narrow, so it needn't be nearer the real one than the gap without."], "caution": "Some of these results are doubtful; see the notes after them.", "structure": {"cell": {"a": 8.437}, "sites": [["Ba", "8c", 0.25, 0.25, 0.25], ["Ce", "4a", 0, 0, 0], ["Pt", "4b", 0.5, 0.5, 0.5], ["O", "24e", 0.2615, 0, 0]], "relaxed_in": "r²SCAN", "starting_structure": "a measured one from the Crystallography Open Database"}, "values": {"conductivity_W_per_m_K": 2.8, "isotopically_pure_conductivity_W_per_m_K": 2.8, "conductivity_in_100_nm_grains_W_per_m_K": 2.4, "frequency_below_which_heat_is_carried_in_100_nm_grains_cm-1": {"50%": 103, "90%": 294}, "percent_of_heat_by_the_lowest_three_branches_in_100_nm_grains": 43, "lattice_thermal_diffusivity_mm2_per_s": 1.1, "isochoric_heat_capacity_MJ_per_m3_K": 2.61, "heat_carriers": {"median_free_path_nm": 3.7, "median_speed_km_per_s": 2.7, "median_lifetime_ps": 2.0, "percent_of_heat_capacity_that_carries_half_the_heat": 3.0}, "frequency_below_which_heat_is_carried_cm-1": {"50%": 76, "90%": 276}, "percent_of_heat_by_frequency_cm-1": {"0 to 50": 27, "50 to 100": 28, "100 to 150": 23, "150 to 200": 7, "200 to 250": 3, "250 to 300": 4, "300 to 350": 4, "over 350": 4}, "percent_of_heat_by_branch": {"1": 15, "2": 15, "3": 21, "4": 1, "5": 1, "6": 3, "7 to 30": 44}, "modes_that_carry_the_most_heat": [{"branch": 3, "at": "q = (1/9, 1/9, 1/9)", "equivalent_wavevectors": 8, "frequency_cm-1": 40, "speed_km_per_s": 5.1, "lifetime_ps": 9.6, "percent_of_heat": 6.0}, {"branch": 3, "at": "q = (2/9, 0, 0)", "equivalent_wavevectors": 6, "frequency_cm-1": 50, "speed_km_per_s": 5.3, "lifetime_ps": 12, "percent_of_heat": 5.7}, {"branch": 3, "at": "q = (1/3, 1/9, 1/9)", "equivalent_wavevectors": 24, "frequency_cm-1": 76, "speed_km_per_s": 4.3, "lifetime_ps": 5.0, "percent_of_heat": 4.7}, {"branch": 1, "at": "q = (1/9, 1/9, 1/9)", "equivalent_wavevectors": 8, "frequency_cm-1": 24, "speed_km_per_s": 3.1, "lifetime_ps": 18, "percent_of_heat": 4.2}, {"branch": 2, "at": "q = (1/9, 1/9, 1/9)", "equivalent_wavevectors": 8, "frequency_cm-1": 24, "speed_km_per_s": 3.1, "lifetime_ps": 18, "percent_of_heat": 4.2}, {"branch": 3, "at": "q = (2/9, 2/9, 0)", "equivalent_wavevectors": 12, "frequency_cm-1": 65, "speed_km_per_s": 4.7, "lifetime_ps": 5.3, "percent_of_heat": 3.2}, {"branch": 2, "at": "q = (1/3, 1/9, 1/9)", "equivalent_wavevectors": 24, "frequency_cm-1": 41, "speed_km_per_s": 2.7, "lifetime_ps": 5.4, "percent_of_heat": 2.0}, {"branch": 1, "at": "q = (2/9, 0, 0)", "equivalent_wavevectors": 6, "frequency_cm-1": 23, "speed_km_per_s": 2.5, "lifetime_ps": 15, "percent_of_heat": 1.6}], "heat_capacity_weighted_anharmonic_linewidth_percent_of_frequency": 4.5, "cubic_forces_at_classical_thermal_displacements_percent_of_harmonic": 20, "four_phonon_percent_of_heat_carrying_phonons_scattering": 24, "tunnelling_percent_of_conductivity": 17}, "ground_state": {"method": "r²SCAN", "program": "dft", "energy_above_hull_meV_per_atom": 0, "magnetic_order": "none"}, "notes_on_the_results": {"notes": ["The conductivity would be 36% higher without four-phonon scattering, and 2% lower in the relaxation-time approximation.", "Our own correction for the longest sound waves, which phono3py's mesh samples poorly, gives 9% of the conductivity.", "The grains' walls are taken to scatter every phonon. The conductivity in grains includes 0.47 W/(m K) of tunnelling, which was calculated again with the walls' scattering added to the modes' widths.", "Tunnelling isn't calculated again for the mean values without four-phonon scattering and with one isotope of each element, but is held at 0.48 W/(m K).", "By the fitted force constants, the lowest optical mode at Γ is 59 cm⁻¹, with 100% of its kinetic energy on O; and the lowest mode of the waves that double the cell, at L, is 74 cm⁻¹, moving the atoms mostly across the wavevector, with 86% of its kinetic energy on Ba and 12% on Ce. A mode can be low because its atoms are heavy, so these shares needn't show which atom is held most loosely.", "At 600 K its phonons are strongly damped. Heat then also shifts their frequencies, which is left out, and can change the value by a third or more.", "A separate calculation of its harmonic spectrum, by frozen waves, found no imaginary mode at its own wavevectors."]}, "run_times": {"this_property": ["Drawing of randomly displaced supercells: 1 s on 4 vCPUs (Intel Xeon).", "r²SCAN single point, 38 runs: from 28 s (50 atoms, 2×2×2 k-mesh) to 91 s (50 atoms, 3×3×3 k-mesh) on 16 vCPUs, summing to 31 min.", "r²SCAN single point, 18 runs: from 52 s (30 atoms, 12 k-points) to 1.7 min (50 atoms, 6 k-points) on 4 vCPUs (AMD EPYC), summing to 22 min.", "r²SCAN DFPT permittivity and Born charges with their ground state (10 atoms, 5×5×5 k-mesh, 6×6×6 k-mesh for the field's response in a reduced basis, 10×10×10 k-mesh for the sum of the electric susceptibility): 2.2 min on 4 vCPUs (AMD EPYC).", "phono3py and FourPhonon, phonon Boltzmann transport with three-phonon scattering and randomly sampled four-phonon processes, after a fit of force constants to given forces (10 atoms, 729 three-phonon q-points): 46 s on 16 vCPUs (Intel Xeon).", "Together these used 10 vCPU-hours."]}}